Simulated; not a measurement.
{"formula": "CH3NH3SnCl3", "space_group": "Pm", "property": "Mössbauer parameters", "of": {"nucleus": "119Sn"}, "method": {"name": "r²SCAN+rVV10", "program": "dft", "known_error": "In our tests its isomer shifts missed 27 measured ones by 0.12 mm/s on average, and its splittings were typically a quarter off, and too large for tin(II)."}, "notes": ["The parameters are for atoms at rest. Velocities are for the γ ray of 23.87 keV. The splitting has the sign of eQVzz, for the excited level's tabulated quadrupole moment Q of −132 mb (Stone, IAEA, INDC(NDS)-0833, 2021).", "The isomer shift is against CaSnO₃ or SnO₂, from the density at the nucleus by a straight line that is fitted to the measured shifts of 27 sites. How well it ranks similar crystals hasn't been tested.", "Spin–orbit coupling is left out, which can move the gradients at and beside Sn. In our tests it moved some heavy elements' by next to nothing, and Bi's in Bi₂Se₃ by over half.", "The remaining notes are on the crystal's structure and ground state.", "The gap in r²SCAN+rVV10 is typically 20 to 30% too narrow, by our tests.", "With spin–orbit coupling a gap in r²SCAN+rVV10 is usually too narrow, so it needn't be nearer the real one than the gap without."], "caution": "The crystal's structure or ground state is in some doubt; see the notes after the results.", "values": {"sites": {"Sn": {"isomer_shift_mm_per_s": 3.85, "quadrupole_splitting_mm_per_s": 0.86, "Vzz_1e21_V_per_m2": -10.3, "asymmetry": 0.14, "Vzz_axis": "at 34° to its shortest bond (to Cl)"}}}, "structure": {"cell": {"a": 5.713, "b": 5.508, "c": 5.721, "beta": 98.62}, "sites": [["N", "1a", 0, 0, 0], ["H", "1a", -0.0405, 0, 0.8197], ["H", "1a", 0.8418, 0, 0.3081], ["H", "2c", 0.1023, 0.1515, 0.0473], ["H", "2c", 0.6823, 0.1624, 1.0657], ["Sn", "1b", 0.364, 0.5, 0.6018], ["C", "1a", 0.785, 0, 0.1182], ["Cl", "1a", 0.3388, 0, 0.5656], ["Cl", "1b", 0.3052, 0.5, 0.144], ["Cl", "1b", 0.9148, 0.5, 0.5916]], "relaxed_in": "r²SCAN+rVV10", "starting_structure": "a calculated one from the Materials Project"}, "ground_state": {"method": "r²SCAN+rVV10", "program": "dft", "energy_above_hull_meV_per_atom": 44, "magnetic_order": "none"}, "notes_on_the_results": {"notes": ["By Löwdin's projections, Sn's valence shell holds 1.88 s and 1.47 p electrons, of which the p orbital along the axis of Vzz holds 0.56 electrons, and the two across it 0.46 each on average. These counts move charge from anions to cations, so they compare only between sites with like neighbours, and to about 0.03 electron. In our tests an imbalance of under 0.2 electron followed the gradient poorly. In a few test crystals an s electron was worth about +3.6 mm/s of shift, and a p electron −0.4.", "The remaining notes are on the crystal's structure and ground state.", "The crystal's relaxation moved far from the starting structure."]}, "run_times": {"this_property": ["r²SCAN+rVV10 single point with electric field gradients (12 atoms, 200 k-points): 9 s on 16 vCPUs (Intel Xeon).", "r²SCAN+rVV10 single point (12 atoms, 200 k-points): 11 s on 16 vCPUs (Intel Xeon).", "Together these used 5.3 vCPU-minutes."]}}